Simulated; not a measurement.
{"material": "amorphous SiO₂/largely crystalline HfO₂ with an oxide layer of 50% Ac and 50% P", "family": "dipole layers between amorphous silica and largely crystalline hafnia", "design": {"dopant": "P", "codopant": "Ac", "share": 50}, "added_cations_1e14_per_cm2": {"Ac": 3.63, "P": 3.63}, "method": "Learned potentials made this structure. NEP89 quenched the two films, and PET-MAD relaxed them, and then, with every mass set to 25 u, melted the middle of the stack at 5000 K, held it at 3200 K for 4.5 ps, cooled it to 1400 K in 9 ps and then to 100 K, and relaxed it. r²SCAN at 500 eV (PAW, Γ point, dipole correction) then relaxed it for up to 12 steps, towards 0.12 eV/Å. Atoms tagged 0 stayed where the potentials put them, and those tagged 2 moved as one body. The undoped stacks' and crystalline oxides' values were calculated beforehand in the DFT code, with the same PAW files. A threshold shift is the vacuum step of a blank, which is the same stack with a layer of HfO₂, less this stack's. In trials with P alone, no chain of bonds joined the silica to the hafnia in 3 of 16 cells. The shift of such a cell is that of two separate faces with the oxide between them, and not of a bonded gate stack.", "check_against_measurements": "This method missed its check: for six elements, differences between mean shifts were 0.32 V off, where 0.25 was allowed and predicting no change gives 0.44. That supports a large change's direction, and not its size. The other quantities are unchecked. No measured shift was compared for Ac. No measured shift was compared for P.", "limits": "There is no silicon channel, gate metal or fixed charge, and the layer was put at the interface by hand. The potentials have no explicit long-range electrostatics. PET-MAD's energies favour large dipoles more than r²SCAN's do, so it probably exaggerates differences between layers. The slab's free faces can set its gap. The melt's height is fixed by an assumed volume for each oxide, which the added thickness mostly repeats.", "note": "This is one small glass. Its step scatters from glass to glass by 0.6 to 1.2 V, depending on the layer, so only the mean of many is a prediction. A state's shares are as the DFT code divides it among the atoms, and another division would give other shares.", "zero_of_the_shifts": "The blank only adds HfO₂ to HfO₂, which should shift nothing, yet its vacuum step lies 0.26 ± 0.05 V from that of the stack with no layer, for an unknown cause. So the zero of these shifts is unsure by about that much, and those from the blank were mostly more negative than the measured ones.", "threshold_shift_of_all_cells_V": {"mean": -0.328, "standard_error": 0.091, "cells": 127, "mean_from_the_stack_with_no_layer": -0.067}, "r2SCAN": {"vacuum_step_hafnia_less_silica_eV": -2.369, "slab_gap_eV": 3.533, "highest_filled_state_shares": {"Si": 0.03, "O": 0.94, "Hf": 0.0, "P": 0.0, "Ac": 0.03}, "lowest_empty_state_shares": {"Si": 0.0, "O": 0.39, "Hf": 0.61, "P": 0.0, "Ac": 0.0}, "threshold_shift_V": 0.536, "largest_force_left_eV_per_angstrom": 0.065, "dopants": {"Ac": {"effective_coordination_number": 4.85, "oxygen_bond_angstrom": 2.494, "share_of_its_oxygens_on_Si": 0.69, "share_of_its_oxygens_on_Hf": 0.31}, "P": {"effective_coordination_number": 3.92, "oxygen_bond_angstrom": 1.538, "share_of_its_oxygens_on_Si": 0.12, "share_of_its_oxygens_on_Hf": 0.75}}, "Si_O_Si_bridges": 41, "oxygens_on_one_Si": 14, "O_O_bonds": 0}, "structure_from_the_learned_potentials": {"cell_angstrom": [10.5, 10.5, 30.0], "elements": "Si O O O O Si O Si O O O O O O O O Si O O O O Si Si O Si Si Si Si O O O O O O O O O Si O O O Si Si O O O Si O Si Si Si Si O O Si O O O O O O O Si Si O O Si Si O Si O O Hf O O O Hf O O Hf O Hf Hf Hf O O O Hf Hf Hf O O O O O O O O O O O Hf O Hf Hf O O O Hf Hf O Hf O Hf O O O O O Hf Hf O O O O O Hf O O O O Hf Hf O Hf O O O O O O O Hf Hf P O O O O O O O P P O P Ac O O O Ac O O Ac Ac O O O", "tags": "111110011001101000000000011101110111111111001001100110110110101100000001212111111121211212121212122122221121111111212222212221112212211122221222111111111111111111111111", "positions_angstrom": [[0.37, 5.378, 13.944], [5.505, 3.569, 10.434], [6.666, 2.404, 14.354], [0.897, 5.25, 12.447], [1.651, 0.158, 9.972], [8.188, 0.898, 6.71], [1.486, 5.811, 5.061], [2.893, 0.717, 10.87], [9.081, 2.669, 15.287], [5.612, 6.841, 7.058], [10.018, 4.666, 8.32], [8.23, 3.446, 9.817], [0.386, 1.81, 13.587], [2.063, 1.444, 7.681], [8.873, 9.032, 10.293], [3.98, 1.221, 5.732], [5.26, 0.381, 6.303], [0.76, 6.857, 7.376], [5.217, 0.581, 7.904], [10.128, 4.132, 5.814], [8.543, 2.496, 7.037], [6.962, 6.324, 7.856], [1.515, 7.2, 5.97], [6.756, 0.891, 5.898], [4.861, 9.972, 9.012], [1.46, 4.76, 11.0], [9.642, 2.692, 10.194], [7.887, 1.556, 14.945], [9.312, 0.175, 5.736], [0.984, 6.763, 14.569], [7.253, 4.907, 11.837], [3.235, 2.239, 10.536], [3.102, 7.544, 6.184], [9.169, 1.882, 11.532], [4.146, 10.337, 10.377], [2.802, 0.414, 12.445], [6.301, 9.431, 9.605], [9.733, 1.009, 12.732], [7.436, 0.69, 16.2], [10.222, 1.635, 9.079], [6.652, 5.529, 9.238], [4.764, 7.954, 14.935], [1.259, 4.335, 5.774], [4.125, 8.691, 8.319], [1.398, 5.744, 9.712], [7.865, 5.227, 6.991], [2.407, 1.551, 6.051], [0.786, 4.064, 14.888], [0.158, 2.57, 14.983], [0.943, 5.465, 8.197], [9.067, 4.085, 7.069], [7.788, 9.148, 9.051], [5.48, 6.76, 14.2], [0.387, 9.993, 7.6], [9.831, 8.746, 11.59], [8.541, 0.627, 13.77], [1.448, 0.438, 5.355], [4.598, 9.24, 13.96], [3.058, 4.615, 11.237], [7.754, 7.709, 8.289], [0.471, 3.518, 10.66], [8.077, 10.421, 8.055], [6.944, 4.375, 10.365], [4.131, 3.386, 11.281], [0.643, 8.482, 5.418], [5.111, 9.277, 5.979], [0.287, 9.986, 5.977], [4.492, 8.036, 6.862], [2.027, 2.975, 5.317], [0.948, 0.635, 8.601], [1.867, 4.512, 7.278], [10.44, 10.191, 12.175], [8.397, 9.718, 23.4], [8.596, 5.027, 16.651], [4.516, 9.712, 24.887], [8.928, 2.749, 21.16], [9.442, 0.805, 20.647], [8.0, 7.596, 15.867], [0.056, 3.778, 17.829], [4.186, 7.917, 20.717], [5.548, 8.423, 16.344], [7.264, 8.071, 20.584], [0.562, 0.957, 24.498], [9.581, 7.757, 14.763], [7.282, 0.97, 23.117], [8.458, 6.346, 21.344], [8.41, 9.594, 21.364], [5.814, 0.964, 24.511], [4.088, 4.488, 20.644], [3.154, 6.202, 23.406], [3.201, 9.774, 21.116], [1.707, 9.704, 24.925], [2.337, 4.119, 19.71], [4.516, 6.206, 24.888], [3.251, 6.201, 21.276], [1.709, 6.202, 24.925], [0.587, 1.397, 19.498], [6.962, 6.218, 24.939], [1.712, 2.703, 24.924], [1.73, 8.062, 19.534], [4.566, 4.462, 22.923], [0.564, 7.955, 24.502], [4.562, 0.96, 22.926], [0.564, 4.455, 24.501], [1.817, 10.136, 19.54], [9.034, 8.252, 12.947], [4.519, 2.714, 24.88], [1.427, 9.982, 17.459], [6.929, 1.256, 18.116], [8.587, 6.933, 17.62], [8.175, 2.888, 17.944], [4.628, 0.904, 20.742], [3.161, 1.184, 19.191], [9.507, 4.711, 20.883], [9.809, 0.969, 22.914], [6.089, 1.768, 19.899], [9.814, 7.963, 22.918], [4.567, 7.954, 22.928], [9.767, 9.718, 24.872], [5.813, 4.464, 24.513], [8.4, 6.218, 23.406], [0.295, 9.598, 15.222], [7.284, 7.966, 23.121], [6.962, 2.716, 24.933], [6.959, 9.716, 24.93], [0.423, 9.821, 20.908], [1.829, 2.713, 18.554], [5.701, 9.372, 20.738], [2.036, 0.955, 23.11], [9.768, 6.213, 24.879], [8.416, 0.394, 19.056], [8.398, 2.719, 23.402], [3.152, 9.706, 23.408], [9.097, 7.864, 19.421], [0.021, 7.786, 20.808], [10.368, 7.269, 16.954], [9.811, 4.466, 22.917], [2.04, 7.953, 23.116], [7.284, 4.471, 23.122], [2.036, 4.454, 23.111], [0.528, 5.867, 20.672], [9.77, 2.714, 24.874], [5.815, 7.962, 24.515], [3.152, 2.706, 23.403], [9.041, 4.087, 17.777], [5.354, 2.438, 17.146], [4.446, 3.016, 12.818], [2.561, 0.069, 15.277], [5.112, 4.832, 16.319], [0.701, 7.942, 11.476], [4.271, 8.056, 18.527], [3.728, 2.661, 21.34], [4.67, 3.797, 17.315], [5.52, 8.687, 17.838], [0.78, 1.539, 16.177], [1.259, 10.492, 16.028], [2.11, 6.698, 17.267], [8.763, 5.087, 18.974], [4.868, 4.34, 18.78], [5.758, 6.698, 20.639], [6.869, 4.929, 14.102], [9.302, 5.745, 14.129], [3.272, 7.614, 15.508], [4.534, 1.187, 14.229], [2.193, 8.698, 13.159], [3.113, 3.542, 17.136], [6.804, 8.009, 18.435], [5.526, 10.174, 18.091]]}, "structure_after_r2SCAN": {"cell_angstrom": [10.5, 10.5, 30.0], "elements": "Si O O O O Si O Si O O O O O O O O Si O O O O Si Si O Si Si Si Si O O O O O O O O O Si O O O Si Si O O O Si O Si Si Si Si O O Si O O O O O O O Si Si O O Si Si O Si O O Hf O O O Hf O O Hf O Hf Hf Hf O O O Hf Hf Hf O O O O O O O O O O O Hf O Hf Hf O O O Hf Hf O Hf O Hf O O O O O Hf Hf O O O O O Hf O O O O Hf Hf O Hf O O O O O O O Hf Hf P O O O O O O O P P O P Ac O O O Ac O O Ac Ac O O O", "tags": "111110011001101000000000011101110111111111001001100110110110101100000001212111111121211212121212122122221121111111212222212221112212211122221222111111111111111111111111", "positions_angstrom": [[0.136, 5.382, 13.859], [5.466, 3.591, 10.376], [6.486, 2.386, 14.175], [0.807, 5.172, 12.437], [1.632, 0.166, 9.978], [8.188, 0.898, 6.71], [1.486, 5.811, 5.061], [2.88, 0.772, 10.836], [8.823, 2.618, 15.26], [5.612, 6.841, 7.058], [10.018, 4.666, 8.32], [8.191, 3.395, 9.712], [0.202, 1.838, 13.57], [2.063, 1.444, 7.681], [8.818, 9.077, 10.267], [3.98, 1.221, 5.732], [5.26, 0.381, 6.303], [0.76, 6.857, 7.376], [5.217, 0.581, 7.904], [10.128, 4.132, 5.814], [8.543, 2.496, 7.037], [6.962, 6.324, 7.856], [1.515, 7.2, 5.97], [6.756, 0.891, 5.898], [4.861, 9.972, 9.012], [1.381, 4.742, 10.978], [9.594, 2.658, 10.144], [7.646, 1.517, 14.822], [9.312, 0.175, 5.736], [0.756, 6.762, 14.496], [7.328, 4.864, 11.729], [3.231, 2.28, 10.48], [3.102, 7.544, 6.184], [9.094, 1.838, 11.463], [4.114, 10.355, 10.36], [2.718, 0.522, 12.407], [6.281, 9.426, 9.607], [9.609, 0.975, 12.696], [7.029, 0.688, 16.04], [10.209, 1.621, 9.038], [6.627, 5.527, 9.212], [4.664, 7.993, 14.678], [1.259, 4.335, 5.774], [4.125, 8.691, 8.319], [1.338, 5.767, 9.72], [7.865, 5.227, 6.991], [2.407, 1.551, 6.051], [0.514, 4.09, 14.874], [-0.097, 2.578, 14.962], [0.943, 5.465, 8.197], [9.067, 4.085, 7.069], [7.76, 9.154, 9.032], [5.402, 6.855, 13.887], [0.387, 9.993, 7.6], [9.644, 8.723, 11.611], [8.391, 0.604, 13.7], [1.448, 0.438, 5.355], [4.589, 9.421, 13.948], [2.986, 4.644, 11.174], [7.754, 7.709, 8.289], [0.419, 3.487, 10.624], [8.077, 10.421, 8.055], [6.932, 4.34, 10.288], [4.095, 3.446, 11.236], [0.643, 8.482, 5.418], [5.111, 9.277, 5.979], [0.287, 9.986, 5.977], [4.492, 8.036, 6.862], [2.027, 2.975, 5.317], [0.948, 0.635, 8.601], [1.867, 4.512, 7.278], [10.344, 10.145, 12.186], [7.646, 9.614, 23.269], [8.071, 5.025, 16.468], [3.765, 9.607, 24.755], [8.178, 2.638, 21.048], [8.762, 0.704, 20.526], [7.796, 7.769, 15.844], [-0.526, 3.621, 17.593], [3.461, 7.843, 20.51], [5.224, 8.075, 16.249], [6.61, 7.948, 20.462], [-0.189, 0.853, 24.366], [9.329, 7.774, 14.68], [6.531, 0.865, 22.986], [7.6, 6.132, 21.21], [7.627, 9.571, 21.235], [5.063, 0.86, 24.379], [3.37, 4.394, 20.512], [2.403, 6.098, 23.275], [2.529, 9.738, 21.057], [0.956, 9.6, 24.793], [1.674, 4.029, 19.53], [3.766, 6.102, 24.756], [2.565, 6.104, 21.173], [0.958, 6.098, 24.793], [-0.05, 1.332, 19.432], [6.211, 6.114, 24.807], [0.961, 2.599, 24.792], [1.3, 7.991, 19.619], [3.816, 4.358, 22.791], [-0.186, 7.851, 24.37], [3.812, 0.855, 22.794], [-0.187, 4.351, 24.369], [1.174, 10.083, 19.472], [8.732, 8.312, 12.902], [3.768, 2.61, 24.748], [0.977, 9.924, 17.405], [6.37, 1.203, 17.919], [8.328, 6.933, 17.525], [7.544, 2.908, 17.792], [3.988, 0.811, 20.607], [2.537, 1.078, 19.087], [8.756, 4.6, 20.749], [9.058, 0.865, 22.782], [5.419, 1.653, 19.679], [9.063, 7.859, 22.786], [3.816, 7.85, 22.797], [9.016, 9.614, 24.74], [5.062, 4.36, 24.381], [7.649, 6.114, 23.274], [-0.047, 9.598, 15.151], [6.534, 7.862, 22.989], [6.211, 2.612, 24.801], [6.208, 9.612, 24.798], [-0.277, 9.73, 20.804], [1.168, 2.595, 18.386], [4.989, 9.278, 20.556], [1.285, 0.85, 22.978], [9.017, 6.109, 24.748], [7.816, 0.336, 18.88], [7.647, 2.615, 23.27], [2.402, 9.601, 23.276], [8.631, 7.74, 19.43], [-0.398, 7.657, 20.756], [10.123, 7.075, 16.911], [9.06, 4.362, 22.785], [1.289, 7.849, 22.985], [6.533, 4.367, 22.99], [1.285, 4.35, 22.98], [-0.175, 5.706, 20.807], [9.019, 2.61, 24.742], [5.064, 7.858, 24.384], [2.401, 2.602, 23.271], [8.49, 4.039, 17.564], [4.863, 2.519, 16.875], [4.4, 3.193, 12.788], [2.276, -0.041, 15.27], [4.261, 4.949, 16.282], [0.447, 7.823, 11.536], [3.765, 7.972, 18.309], [3.045, 2.567, 21.221], [4.044, 3.77, 17.206], [5.068, 8.553, 17.674], [0.525, 1.517, 16.145], [0.948, 10.433, 15.964], [2.013, 6.457, 16.681], [8.34, 5.043, 18.782], [4.255, 4.229, 18.686], [5.038, 6.642, 20.475], [6.616, 4.87, 13.9], [9.078, 5.762, 14.006], [3.099, 7.595, 14.988], [4.287, 1.301, 14.27], [2.111, 8.728, 12.949], [2.53, 3.373, 17.037], [6.326, 7.944, 18.38], [5.048, 10.062, 17.759]]}, "run_times": ["melt and quench of 2 cells with the learned potential PET-MAD, 64 runs (168 atoms): 2,144 to 7,727 s each on 4 vCPUs (AMD EPYC, Intel Xeon).", "r²SCAN relaxation, 127 runs (168 atoms): 392 to 2,006 s each on 16 vCPUs (AMD EPYC, Intel Xeon).", "HSE06 single point, 4 runs (168 atoms): 931 to 1,715 s each on 16 vCPUs (AMD EPYC, Intel Xeon)."]}